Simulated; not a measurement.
{"formula": "Pt6In5B2", "space_group": "P-62m", "property": "plasma frequency and Fermi velocity", "method": {"name": "r²SCAN", "program": "The DFT code and BoltzTraP2 26.3.1", "known_error": "In our tests on 28 metals, its plasma frequencies missed the measured ones by 13% in the median and were mostly too high, most of all in the magnets Fe and FeSn, at 1.7 and 2.6 times the measured."}, "notes": ["BoltzTraP2 interpolated the bands from 216 irreducible k-points. The sums over the Fermi surface are at 300 K, without spin–orbit coupling. The plasma frequency is Drude's, unscreened. All electrons are taken to have one mean free path λ, which isn't calculated. Correlations that make electrons heavier are left out."], "values": {"plasma_frequency_eV": 4.28, "rms_fermi_velocity_1e5_m_per_s": 7.43, "resistivity_times_mean_free_path_1e-16_ohm_m2": 21.6, "lowest_plasma_frequency_eV": 4.06, "highest_plasma_frequency_eV": 4.39, "resistivity_times_mean_free_path_along_best_axis_1e-16_ohm_m2": 20.5, "resistivity_times_mean_free_path_along_worst_axis_1e-16_ohm_m2": 24.3}, "structure": {"cell": {"a": 6.849, "c": 5.54}, "sites": [["Pt", "6i", 0.2499, 0, 0.2465], ["In", "2c", "1/3", "2/3", 0], ["In", "3g", 0.5896, 0, 0.5], ["B", "1a", 0, 0, 0], ["B", "1b", 0, 0, 0.5]], "relaxed_in": "r²SCAN", "starting_structure": "a calculated one, made by putting other elements into a structure from the Materials Project or the Crystallography Open Database and relaxing it with the learned potential PET-OMat"}, "ground_state": {"method": "r²SCAN", "program": "dft", "energy_above_hull_meV_per_atom": 50, "magnetic_order": "none"}, "notes_on_the_results": {"notes": ["The plasma frequency is 4.39 eV in the ab plane and 4.06 along c, with a root mean square of 4.28. On their own k-mesh, these sums have 0.22 states per eV and atom at the Fermi level.", "The resistivity times λ is 20.5 × 10⁻¹⁶ Ω m² in the ab plane and 24.3 along c, with a harmonic mean of 21.6."]}, "run_times": {"this_property": ["r²SCAN single point with band energies (13 atoms, 252 k-points, bands at 40 k-points): 33 s on 4 vCPUs (AMD EPYC).", "r²SCAN single point with band energies, 4 runs (13 atoms, 252 k-points): from 16 s (bands at 98 k-points) to 45 s (bands at 320 k-points) on 16 vCPUs (AMD EPYC), summing to 2.1 min.", "BoltzTraP2, band interpolation and Boltzmann transport, 3 runs (13 atoms): from 6 s (5 bands, 40 irreducible k-points) to 8 s (6 bands, 216 irreducible k-points) on 4 vCPUs (AMD EPYC), summing to 21 s.", "Together these used 38 vCPU-minutes."]}}